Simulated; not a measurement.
{"material": "amorphous Si₉₀Ti₁₀ oxynitride with 6% N", "family": "silicate, aluminate and oxynitride glasses", "design": {"Al": 0, "Mg": 0, "Sr": 0, "La": 0, "Y": 0, "Sc": 0, "Ta": 0, "Ti": 10, "nitrogen": 6}, "nominal_atomic_percent": {"Si": 30.59, "Ti": 3.4, "O": 62.05, "N": 3.96}, "method": "A learned potential (a NEP fitted to r²SCAN) cooled 16 melts of about 401 atoms from 4078 K at 7 K/ps in LAMMPS. Anions were kept from pairing in the melts, and any percentage of N in the name is of the anions. The densities and neighbours are the potential's, at 300 K, over the 16 that stayed amorphous. The mean coordination counts the anions around a cation, which lie within 2.1 Å of Si and 2.55 Å of Ti, or 0.1 Å more for nitrogen. The neighbours are counted in the same way. The rest are means over small cells, which the potential quenched faster. r²SCAN in the DFT code relaxed the atoms without spin, in a cell whose volume the potential had set, and HSE06 was run on the result. A gap lies between a cell's highest filled and lowest empty levels at Γ, so tail and defect states count. The formation energy is from the elements' crystals and O₂ and N₂ molecules, with no correction. The quench is many orders of magnitude faster than any real melt's, and the glass has no hydrogen or pores, so a deposited film may be denser or lighter. This composition may crystallise, unmix or lose nitrogen when it is really melted.", "check_against_measurements": {"summary": "This method's density was compared with 56 measurements on bulk silicate, aluminate and oxynitride glasses, of which 23 were new after the potential's last refit. It was 4% low on average and 11% low at worst, in the only glass with Ta, and a change between two glasses was off by 3.7% (root mean square). Only one glass had Ti, and every one with nitrogen also had Mg, Sr, Sc, Y or La. The number density is the same quantity over the known mean mass, so it has the same errors. No deposited film was compared, and nor was any gap, formation energy or coordination number.", "properties": {"density": {"bar": "met", "least_change_taken_as_resolved": "8%"}, "number density": {"bar": "met", "least_change_taken_as_resolved": "8%"}}}, "density_g_per_cm3": {"mean": 2.309, "standard_error": 0.011}, "atoms_per_nm3": {"mean": 67.169, "standard_error": 0.321}, "mean_coordination": {"mean": 4.03, "standard_error": 0.004}, "formation_energy_ev_per_atom": {"mean": -2.794, "standard_error": 0.025}, "r2scan_gap_ev": {"mean": 2.9, "standard_error": 0.367}, "hse06_gap_ev": {"mean": 4.111, "standard_error": 0.369}, "each_glass_density_g_per_cm3": [2.312, 2.292, 2.36, 2.256, 2.269, 2.22, 2.324, 2.282, 2.296, 2.291, 2.29, 2.316, 2.35, 2.342, 2.405, 2.339], "neighbours": {"Si": {"O": {"number": 3.672, "distance_angstrom": 1.626}, "N": {"number": 0.329, "distance_angstrom": 1.731}}, "Ti": {"O": {"number": 3.853, "distance_angstrom": 1.872}, "N": {"number": 0.436, "distance_angstrom": 1.959}}}, "small_cells": {"asked": 6, "relaxed": 6, "with_hse06": 6, "whose_relaxation_ended_early": 0, "with_crystalline_order": 0}, "run_times": ["a learned potential's quench at 7 K/ps in LAMMPS, 4 melts to a run, 4 runs (400 atoms): 3,668 to 4,040 s each on 4 vCPUs (AMD EPYC).", "a learned potential's quench of 6 small cells in LAMMPS (82 atoms): 264 s on 4 vCPUs (AMD EPYC).", "r²SCAN relaxation, 6 runs (77 to 82 atoms): 45 to 105 s each on 16 vCPUs (Intel Xeon).", "r²SCAN single point, 6 runs (77 to 82 atoms): 7 to 10 s each on 16 vCPUs (AMD EPYC, Intel Xeon).", "HSE06 single point, 6 runs (77 to 82 atoms): 18 to 35 s each on 16 vCPUs (Intel Xeon)."]}